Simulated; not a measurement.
{"formula": "RuAsSe", "space_group": "P2_1", "property": "point defect", "of": {"defect": "Se vacancy", "site": ["Se", "2a", 0.3461, 0.8808, 0.8799]}, "method": {"name": "HSE06 supercell at one k-point, with the atoms held where r²SCAN left them after a search in PBEsol, and corrected for its size", "program": "VASP 6.6.1, with our DFT code for the band gap and the permittivities, and pydefect 0.10.1 for the correction", "known_error": "Seven anion vacancies' levels were 0.5 eV from measured ones on average."}, "notes": ["Each charge's spin was chosen at a k-point that splits degenerate levels, and in PBEsol unless another came close there, so a higher one may be the true one."], "caution": "Some of these results are doubtful; see the notes after them.", "values": {"host_band_gap_eV": 1.69, "stable_charges": null, "transition_levels": [{"charges": "0/-1", "above_valence_band_eV": null, "below_conduction_band_eV": null}, {"charges": "-1/-2", "above_valence_band_eV": null, "below_conduction_band_eV": null}]}, "structure": {"cell": {"a": 6.12, "b": 6.09, "c": 6.201, "beta": 112.98}, "sites": [["Ru", "2a", 0.2243, 0, 0.4571], ["Ru", "2a", 0.2247, 0.4985, 0.9591], ["As", "2a", 0.1553, 0.1397, 0.0737], ["As", "2a", 0.3501, 0.6332, 0.3758], ["Se", "2a", 0.1603, 0.3748, 0.5672], ["Se", "2a", 0.3461, 0.8808, 0.8799]], "relaxed_in": "r²SCAN", "starting_structure": "a calculated one from the Open Quantum Materials Database"}, "ground_state": {"method": "r²SCAN", "program": "our DFT code", "energy_above_hull_meV_per_atom": 33, "magnetic_order": "none"}, "notes_on_the_results": {"notes": ["Charges from +2 to −4 were calculated, in a supercell of 72 atoms whose images lie 11.5 Å apart. There, at one mean-value k-point, away from Γ, VASP relaxed 21 defect structures with PBEsol, and then, with r²SCAN, the best at each charge that the defect held. A relaxation stops, often at its first step in the second functional, once it is predicted to gain under 4 meV more in the first or 8 meV in the second, and that gain is counted. One that runs out of steps may have up to 50 meV left. The size correction (after Kumagai and Oba) uses a static permittivity of 23 to 26 by axis. Of two sites it is on the one that is lowest at a charge of 0, by 0.73 eV in PBEsol. Its other charges were started only there, and on another site its levels may differ.", "VASP then ran HSE06 on five of the defect's structures and on the perfect cell, with the atoms held. Those are the states that were stable in r²SCAN or might become so, and the hybrid hasn't tested any other charge. The valence-band top is the perfect cell's highest level, moved by r²SCAN's step from its k-point to the true top, and the gap of 1.7 eV is HSE06's by our DFT code.", "A carrier is widely spread in the hybrid. In so small a cell its exchange with itself and the size correction then make its level too deep, so that isn't settled.", "A charge of +2 or −3 isn't counted, since its last carriers are probably the band's own, which only so small a cell holds near the defect.", "As the Fermi level rises through the gap, the defect's charge seems to go from +2 to 0, then −1, then −2, then −3. (+2/0) isn't settled, and came out 0.33 eV above the valence-band top and 1.36 eV below the conduction-band bottom. It takes more than one electron at once, and there the charge +1 lies at most 0.33 eV higher (which is what a free hole adds to the charge of 0), so the size of any negative U isn't known. (0/−1) isn't settled, and came out 0.95 eV above the valence-band top and 0.74 eV below the conduction-band bottom. (−1/−2) isn't settled, and came out 1.21 eV above the valence-band top and 0.48 eV below the conduction-band bottom. (−2/−3) isn't settled, and came out 1.49 eV above the valence-band top and 0.20 eV below the conduction-band bottom.", "Counting from the valence-band top, the study from r²SCAN's energies, in the same gap, has (0/−1) at 1.25 eV; (−1/−2) at 1.29 eV.", "At a charge of 0, its 3 nearest Ru (at first 2.52 to 2.55 Å away) move about 0.05 Å outwards, and its nearest As (at first 2.53 Å away) moves about 0.15 Å outwards. At a charge of −1, with one unpaired electron and 55% of the atoms' spin on two Ru and one As, its 3 nearest Ru (at first 2.52 to 2.55 Å away) move about 0.05 Å outwards, and its nearest As (at first 2.53 Å away) moves about 0.1 Å inwards. At a charge of −2, with two unpaired electrons and 55% of the atoms' spin on two Ru, its 3 nearest Ru (at first 2.52 to 2.55 Å away) move about 0.05 Å outwards, and its nearest As (at first 2.53 Å away) moves about 0.25 Å inwards. At a charge of +2, its 3 nearest Ru (at first 2.52 to 2.55 Å away) move about 0.05 Å outwards, and its nearest As (at first 2.53 Å away) moves about 0.25 Å outwards. At a charge of −3, with one unpaired electron and 63% of the atoms' spin on two Ru, its 3 nearest Ru (at first 2.52 to 2.55 Å away) move about 0.05 Å outwards, and its nearest As (at first 2.53 Å away) moves about 0.3 Å inwards.", "At a charge of +2 and −3 a carrier has a wide orbital, which in so small a cell gains up to 0.10 eV too much by exchange with itself, so it may be bound that much less.", "This method has missed carriers that trap themselves on low-spin Co in its oxides, so it may miss one on Ru here, and a level near a band edge may in truth be deeper. That near the conduction-band bottom, and at so high a charge, (−2/−3) may not lie in the gap at all, given the error of the correction for the cell's size.", "The remaining notes are on the crystal's structure and ground state.", "The crystal lies 33 meV per atom above another structure of this formula, one from our own calculations in space group P2_1/c.", "At its size, the gap in r²SCAN is typically 20 to 40% too narrow, by our tests, and can be under half the real one."]}, "run_times": {"this_property": ["Our DFT code, r²SCAN single point (12 atoms, 48 k-points): 19 s on 4 vCPUs (Intel Xeon).", "Our DFT code, HSE06 single point with band energies (12 atoms, 72 k-points, bands at 6 k-points): 4.7 min on 16 vCPUs (Intel Xeon).", "Our DFT code, r²SCAN single point with band energies (12 atoms, 96 k-points, bands at 4 k-points): 29 s on 4 vCPUs (Intel Xeon).", "Our DFT code, r²SCAN DFPT Γ-point phonons, permittivity and Born charges with their ground state (12 atoms, 5×5×5 k-mesh, further k-points of its own for the field's response): 3.1 min on 16 vCPUs (Intel Xeon).", "pydefect, finite-size charge corrections, 28 runs: 1 to 3 s each on 4 vCPUs, summing to 67 s.", "Its runs, timed or not, include those on the perfect crystal, and the semilocal search for the defect's structures."]}}